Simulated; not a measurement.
{"formula": "ZrGeO4", "space_group": "I4_1/a", "property": "relaxed structure and ground state", "method": {"name": "MS2", "program": "VASP 6.6.1", "in_general": "The crystal is relaxed with density functional theory in VASP, a plane-wave PAW code, using MS2, a meta-GGA functional, with spin. DFT starts from a learned potential's guess (PET-MAD or PET-OMat) where that lies near the starting structure, and from the starting structure too where the guess goes far. A few collinear magnetic orders are tried wherever a moment survives, and the relaxation keeps the starting symmetry unless such an order lowers it. All this is at 0 K, for perfectly ordered crystals, without zero-point energy, spin–orbit coupling, a Hubbard U or long-range dispersion forces. VASP gives the energies, forces and stresses, and our own optimiser moves the atoms and the cell, with the stress corrected for the finite cutoff. In our tests, runs on one structure settled in states up to 0.17 eV per atom apart, and volumes were up to 8% too small."}, "values": {"volume_Å3_per_atom": 10.46, "density_g_per_cm3": 6.03, "formation_energy_eV_per_atom": -2.688, "band_gap_eV": 4.35, "least_direct_gap_eV": 4.48, "magnetic_order": "none"}, "structure": {"origin_choice": 2, "cell": {"a": 4.87, "c": 10.585}, "sites": [["Zr", "4a", 0, 0.25, 0.125], ["Ge", "4b", 0, 0.25, 0.625], ["O", "16f", 0.1734, 0.0164, 0.2928]], "relaxed_in": "MS2", "starting_structure": "a measured one from the Crystallography Open Database", "before_relaxation": {"space_group": "I4_1/a", "origin_choice": 2, "cell": {"a": 4.866, "c": 10.55}, "sites": [["Zr", "4a", 0, 0.25, 0.125], ["Ge", "4b", 0, 0.25, 0.625], ["O", "16f", 0.1726, 0.0164, 0.2928]]}}, "measured": ["Measured at an unlisted temperature: a = 4.866 Å and c = 10.550 Å (Ennaciri et al., Materials Research Bulletin 19, 793, 1984; COD 1542115). The relaxed volume is 0.5% larger. In the measured cell, the relaxed fractional coordinates put every atom within 0.01 Å of its measured place."], "notes_on_the_results": {"notes": ["Relaxed ZrGeO₄: space group I4_1/a, 12 atoms in the primitive cell, 10.46 Å³ per atom, 6.03 g/cm³", "Neighbours: Zr has 8 O (4 at 2.14 and 4 at 2.27 Å) [ZrO₈ triangular dodecahedron]. Ge has 4 O at 1.78 Å [GeO₄ tetrahedron, angles 104 to 121°]. O has 1 Ge at 1.78 Å and 2 Zr at 2.14 and 2.27 Å. The shortest Zr–Ge distance is 3.44 Å, Zr–Zr 3.60 Å and Ge–Ge 3.60 Å.", "Formation energy: −2.688 eV per atom, from hcp Zr (space group P6_3/mmc), Ge (space group Fd-3m) and O₂ molecules.", "Magnetism: no moments survive from a start with parallel spins.", "Band gap (MS2): 4.35 eV, indirect, from Γ to a point near k = (0.57, 0.14, 0.05). The least direct gap is 4.48 eV, at a point near k = (0.58, 0.11, 0.06). Here k is in the reciprocal axes of the conventional cell."]}, "run_times": {"this_calculation": ["VASP, MS2 single point, 2 runs (12 atoms): 4.4 min (144 k-points) and 6.5 min (36 k-points, spin-polarised, light settings) on 4 vCPUs (AMD EPYC).", "The learned potential PET-OMat, finite-difference Hessian to precondition DFT's relaxation (12 atoms): 8 s on 4 vCPUs (AMD EPYC).", "VASP, MS2 relaxation (12 atoms, 36 k-points, 3 steps): 4.6 min on 16 vCPUs (Intel Xeon).", "VASP, MS2 single point with band energies (12 atoms, 75 k-points, bands at 130 k-points): 4.0 min on 16 vCPUs (Intel Xeon).", "Together these used 3.0 vCPU-hours."]}}